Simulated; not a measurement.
{"formula": "LaNi2SbAs", "space_group": "P4/nmm", "property": "Bader charges", "method": {"name": "r²SCAN, with Bader's analysis of the density", "program": "our DFT code", "known_error": "In our tests on over 100 crystals, our DFT code's and VASP's mean charges of an element differed by 0.01 e in the median, and by about 0.3 e at most, in perchlorates, where our DFT code's match a calculation with all the electrons."}, "notes": ["Sites are numbered by element in the order of the structure's list, and are given only where an element's atoms differ by 0.05 e or more.", "A Bader charge is not an oxidation state: in a salt it's usually smaller, and in an alloy it also counts how the atoms share the space.", "Our own script averages the atoms' charges, and gives any maximum of the density on a bond between two like atoms of a non-metal or metalloid to those atoms.", "Electrons between the atoms, as in an electride, count as an atom's unless the density has a maximum there.", "The values leave out spin–orbit coupling."], "structure": {"origin_choice": 2, "cell": {"a": 4.393, "c": 9.692}, "sites": [["La", "2c", 0.25, 0.25, 0.2606], ["Ni", "2a", 0.75, 0.25, 0], ["Ni", "2c", 0.25, 0.25, 0.6007], ["Sb", "2c", 0.25, 0.25, 0.8673], ["As", "2b", 0.75, 0.25, 0.5]], "relaxed_in": "r²SCAN", "starting_structure": "a calculated one from the Open Quantum Materials Database"}, "values": {"mean_charges_e": {"La": 1.56, "Ni": -0.25, "Sb": -0.49, "As": -0.56}, "charges_of_unlike_sites_e": {"Ni1": -0.31, "Ni2": -0.19}, "mean_basin_volumes_Å3": {"La": 21.2, "Ni": 14.3, "Sb": 24.6, "As": 19.2}}, "ground_state": {"method": "r²SCAN", "program": "our DFT code", "energy_above_hull_meV_per_atom": 0, "magnetic_order": "none"}, "run_times": {"this_property": ["Our DFT code, r²SCAN single point with Bader charges (10 atoms, 486 k-points): 25 s on 4 vCPUs (AMD EPYC)."]}}